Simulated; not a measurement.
{"title": "A matched pair for the selective deposition of HfO₂: HfCl₄, with CF₃C₂H₄SH as the inhibitor, on W(110) and on SiO₂", "precursor": "HfCl₄ [hafnium tetrachloride]", "inhibitor": "CF₃C₂H₄SH [3,3,3-trifluoropropanethiol]", "series": ["Selective deposition: HfCl₄ [hafnium tetrachloride], after each inhibitor, on two surfaces. The first is bare W(110), and the second is amorphous SiO₂ with 4.1 OH per nm²"], "method": "Plane-wave PAW DFT, on periodic slabs. Learned potentials quenched any glass and proposed the poses and paths, and r²SCAN+rVV10 refined the lowest, so it gives the structures, bond lengths and charges. The other functionals' energies are single points on those structures, with hybrids only where the slab has a gap. A lower pose or path may exist, and only a few sorts of first reaction were searched. On a layer those were up to three sorts at what is left of the surface, and one attack on the inhibitor.", "known_errors": "Such calculations failed our test of whether they predict a measured selectivity. A kinetic rule, which we fixed beforehand, turned their energies into a call of growth on one surface, on the other, or with no selectivity. It was right for 22 of 50 published cases (44%), where always saying “no selectivity” is right for 25. Of the 25 selective cases it got 6 and had 3 backwards, and it called 9 of the other 25 selective. Where all the functionals agreed it was right for 19 of 38. On 24 further cases it got 11, as does that same guess. This tests the slabs, the energies and that rule together, and says nothing of any one energy's accuracy. The simpler comparisons of rates that are given here weren't tested themselves, and neither they nor the methods' agreement should be read as a forecast of whether or where a film grows. Each surface is one small, ideal patch, which is taken to stay as it is. A rate is that of the most reactive site that was found, however scarce, so a face with few such sites can seem as reactive as one with many. Steps, grain boundaries, dirt, later reactions, the precursor's decomposition in the gas and the growth of nuclei are left out, so a ratio of first steps' rates isn't a film's selectivity. This method's transition states missed our check against measurements: r²SCAN+rVV10 put 18 of 19, mostly of small molecules on silicon and metals, lower against the gas than experiments do, and was off by 0.38 eV on average (76% of their mean size, or 3.7 decades in a rate at 250 °C), and rev-vdW-DF2 by 0.30 eV (59%). A second check judged r²SCAN+rVV10's mean errors by pass marks that we fixed beforehand. Its measurements are mostly of small molecules, and its desorptions mostly of weakly bound ones, near 200 K. The 55 free-energy barriers to desorption from metals were 22% off, mostly too high, which passes, but is no better than guessing one value for all (rev-vdW-DF2 was 30% off, mostly too low, and misses). Without Au and Ag r²SCAN+rVV10's error is 32%, which would miss. The 31 on bare oxides and graphite were 18% off, which passes (rev-vdW-DF2 was 29% off, and misses). The 20 prefactors of desorption were 1.5 decades off, mostly too high, which only just passes, but is no better than guessing one value for all. The 16 free-energy barriers to a first reaction on metals were 26% off, mostly too low, which misses (rev-vdW-DF2 was 26% off, mostly too low, and misses). The 14 free-energy barriers to a layer's decomposition on metals were 51% off, mostly too high, which misses, and is no better than guessing one value for all (rev-vdW-DF2 was 50% off, and misses). The worst was four times too high, in a perfect layer that left its fragments no free site, and 3 more layers gave no value. The 10 chances that a precursor reacts at a collision were 4.2 decades off, too high in 8, which misses, and is no better than guessing one value for all (rev-vdW-DF2 was 4.0 decades off, too high in 8, and misses). About half of those references are our estimates from the dose that saturates a face, whereas the calculation is for its best site. The 12 chances that H₂ or CH₄ reacts at a collision with a metal were 1.6 decades off, too high in 12, which passes (rev-vdW-DF2 was 1.0 decades off, too high in 10, and passes). The 43 full layers' densities were 27% off, which misses. On metals the outcome was right for 42 of 43 molecules that react on heating, and 18 of 27 that leave whole, which misses. Another 5 of its slowest cases hadn't ended. No rate was checked for a precursor of Mo, Ru or Hf, on a native oxide, or for any precursor on a layer. The SiO₂ slab isn't in its lowest form. The values here count from the slab as it was prepared, unless they say otherwise.", "definitions": "Energies are electronic ones, in eV, with no zero-point term. A binding energy, a top and a reaction energy count from the surface and the molecule apart, and are negative where they lie lower. A reaction's top is its highest saddle, or what stands in for one, and its products may lie higher still. Its barrier is that top above the whole molecule's bound state, as it's given. No barrier was searched between that state and the gas or a path's start, so the desorption barrier is taken as the binding's size. A reaction's values are those of the site where its path was followed, and its product may lie lower at another. A table of the fastest reaction's rates takes each method's own fastest at each temperature. But on a layer each reaction's way in from the gas was followed too, and gives the top where it's the harder step. A layer's loss counts from the intact layer, with any co-reactant apart. It's that of one of the better-held molecules, so a weaker one may go sooner, and the last ones later. A method that has no value for it is given r²SCAN+rVV10's in the fates. Those and the uptakes are a freshly dosed layer's, before any co-reactant. A star marks what is bound to the surface, and ·H a molecule or ligand that has taken up a hydrogen.", "rates": {"about": "Rates are by transition-state theory, from each named method's energies on r²SCAN+rVV10's structures, with a value for each temperature. The spread is the range of the methods' logarithms. rev-vdW-DF2 and optB88-vdW are close kin, so their agreement shows little. Gases are ideal, with their translation, rigid rotation, symmetry number and spin. Calculated vibrations are r²SCAN+rVV10's harmonic ones, of the whole molecule and of the surface's light atoms that it engages. A small imaginary one counts as real, and any under 50 cm⁻¹ is raised to that. Vibrations from the clean face are r²SCAN+rVV10's harmonic ones for the same sort of state without the inhibitor, so they leave out any entropy that crowding takes. Estimated vibrations come from a rule of ours, which turns a gas's rigid motions into soft vibrations and is fitted to calculated ones, so their prefactors are only typical ones. On 919 calculated states, most of them outside that fit, it misses the free energy's thermal part by 12% on average (about 13-fold in a rate at 280 °C), and by far more with bulky ligands, so it's shifted to match a like calculated state where there is one. Every site is taken to cover 0.2 nm², to match the calculated one, to ignore its neighbours and to trap each molecule that strikes it while it's empty. Desorption follows from that by detailed balance. “At once” marks a constant over kT/h, about 10¹³ s⁻¹, where this theory fails and no spread is given. A reaction's rate is how fast an unreacted site is converted for good, if that were its only reaction. A product can fall back until its by-product leaves, or until a further step uses it up, which is assumed to take a second. Only the time that a site spends unreacted is counted, so a rate can exceed that step's. A reaction with no barrier, whose product lies below the bound molecule, is taken straight from the gas, with no wait as that molecule, so its rate is an upper limit. A layer's group that leaves as a molecule counts as lost only once it's in the gas. An H atom that splits off an arriving molecule on a metal is assumed not to return. The rate includes the wait for a molecule, so it can't exceed the collisions, and methods that all reach that limit may still differ on the barrier. Tunnelling, other conformers and a weakly bound molecule's free gliding are left out, so the spread isn't the whole error. These are single steps on an ideal face, and not rates of growth.", "celsius": [150, 250, 350], "pressures_Pa": {"precursor": 10, "inhibitor": 100}}, "surfaces": {"W(110)": {"is": "bare W(110)", "work_function_eV": {"r²SCAN+rVV10": 4.99}}, "SiO₂": {"is": "amorphous SiO₂ with 4.1 OH per nm²", "note": "This is one patch of 1.5 nm² of one glass, whose sites differ from each other and from other patches'. It has strained small rings, and hollows about 5 Å deep.", "slab's_band_edges_from_the_vacuum_eV": {"r²SCAN+rVV10": {"highest_filled": -8.15, "lowest_empty": -1.93}, "HSE06-D3(BJ)": {"highest_filled": -9.09, "lowest_empty": -1.75}}}}, "precursor_on_the_clean_surfaces": {"W(110)": {"cell": "1.13 nm², 64 atoms before the gas, 3×3 k-points and 510 eV", "whole_molecule": {"held_by": "4 bonds between its Hf and the face's W and 3 bonds between its Cl and the face's W", "shortest_distances_Å": {"its Hf to the face's W": 2.76, "its Cl to the face's W": 2.51}, "its_most_stretched_bond": "Hf–Cl, by 10%", "bader_charge_of_the_bound_molecule_e": -0.65, "binding_energy_eV": {"r²SCAN+rVV10": -3.09, "rev-vdW-DF2": -2.74, "optB88-vdW": -2.7, "spread": "0.39 eV (13%)"}, "vibrations": "calculated", "desorption": {"log10_prefactor_per_second_at_250_C": 17.4, "log10_rate_constant_per_second": {"r²SCAN+rVV10": [-18.1, -11.3, -6.7], "rev-vdW-DF2": [-14.0, -8.0, -3.9], "optB88-vdW": [-13.5, -7.6, -3.6], "spread": [4.6, 3.7, 3.1]}}}, "fastest_reaction_by_r²SCAN+rVV10_at_250_C": {"equation": "HfCl₄ → HfCl₃* + Cl*", "doubts": ["Some of these results are doubtful; see the notes after them."], "sort": "scission of its Hf–Cl bond", "lengths_at_its_top_Å": {"Hf–Cl, parting": 3.27}, "bader_charge_of_the_gas's_atoms_at_its_end_e": -1.16, "reaction_energy_eV": {"rev-vdW-DF2": -2.66, "optB88-vdW": -2.48}, "vibrations": "calculated", "log10_prefactor_per_second_at_250_C": 12.2, "notes_on_the_results": {"doubts": ["By r²SCAN+rVV10 at 250 °C its product mostly falls back, so its rate rests on the assumed further step, and would be higher if that is quicker, as when its parts move apart on the metal or one of them desorbs."]}}}, "SiO₂": {"cell": "1.45 nm², 101 atoms before the gas, 1×1 k-points and 540 eV", "whole_molecule": {"held_by": "2 bonds between its Hf and the face's O and 2 hydrogen bonds between its Cl and the face's H", "shortest_distances_Å": {"its Hf to the face's O": 2.32, "its Cl to the face's H": 2.36}, "its_most_stretched_bond": "Hf–Cl, by 6%", "bader_charge_of_the_bound_molecule_e": -0.04, "binding_energy_eV": {"r²SCAN+rVV10": -1.32, "rev-vdW-DF2": -1.03, "optB88-vdW": -1.28, "HSE06-D3(BJ)": -1.36, "ωB97M-V": -1.44, "spread": "0.41 eV (31%)"}, "vibrations": "calculated", "desorption": {"log10_prefactor_per_second_at_250_C": 17.4, "log10_rate_constant_per_second": {"r²SCAN+rVV10": [3.0, 5.7, 7.6], "rev-vdW-DF2": [6.4, 8.5, 9.9], "optB88-vdW": [3.5, 6.2, 8.0], "HSE06-D3(BJ)": [2.5, 5.4, 7.3], "ωB97M-V": [1.6, 4.6, 6.7], "spread": [4.8, 3.9, 3.2]}}}, "fastest_reaction_by_r²SCAN+rVV10_at_250_C": {"equation": "O–H* + HfCl₄ → O–HfCl₃* + HCl", "sort": "exchange of its Cl with the face's O–H", "lengths_at_its_top_Å": {"O–H, parting": 1.39, "H–Cl, forming": 1.43, "Hf–O, forming": 2.1}, "reaction_energy_with_the_by_product_in_the_gas_eV": {"r²SCAN+rVV10": -0.56, "rev-vdW-DF2": -0.43, "optB88-vdW": -0.59, "HSE06-D3(BJ)": -0.66, "ωB97M-V": -0.67, "spread": "0.24 eV (43%)"}, "desorption_barrier_of_the_by_product_eV": {"r²SCAN+rVV10": 0.5, "rev-vdW-DF2": 0.4, "optB88-vdW": 0.49, "HSE06-D3(BJ)": 0.43, "ωB97M-V": 0.49, "spread": "0.10 eV (20%)"}, "vibrations": "calculated", "log10_prefactor_per_second_at_250_C": 12.5}}}, "inhibitor_on_the_clean_surfaces": {"W(110)": {"cell": "1.13 nm², 64 atoms before the gas, 3×3 k-points and 570 eV", "whole_molecule": {"held_by": "2 bonds between its S and the face's W", "shortest_distances_Å": {"its S to the face's W": 2.42}, "bader_charge_of_the_bound_molecule_e": -0.23, "binding_energy_eV": {"r²SCAN+rVV10": -2.01, "rev-vdW-DF2": -1.72, "optB88-vdW": -1.67, "spread": "0.34 eV (17%)"}, "vibrations": "calculated", "desorption": {"log10_prefactor_per_second_at_250_C": 18.7, "log10_rate_constant_per_second": {"r²SCAN+rVV10": [-4.2, 0.2, 3.1], "rev-vdW-DF2": [-0.7, 3.0, 5.5], "optB88-vdW": [-0.2, 3.5, 5.9], "spread": [4.0, 3.3, 2.8]}}}, "fastest_reaction_by_r²SCAN+rVV10_at_250_C": {"equation": "CF₃C₂H₄SH → C₃H₄F₃S* + H*, by S–H scission", "doubts": ["Some of these results are doubtful; see the notes after them."], "sort": "scission of its S–H bond", "bader_charge_of_the_gas's_atoms_at_its_end_e": -1.09, "vibrations": "calculated", "notes_on_the_results": {"doubts": ["No barrier was found on the path to its product, so its rate is an upper limit."]}}, "other_reactions": [{"equation": "CF₃C₂H₄SH → C₃H₄F₃S* + H*, by C–H scission", "doubts": ["Some of these results are doubtful; see the notes after them."], "notes_on_the_results": {"doubts": ["Its reaction energy is that of a lower form of the product, to which no way was calculated."]}}]}, "SiO₂": {"cell": "1.45 nm², 101 atoms before the gas, 1×1 k-points and 570 eV", "whole_molecule": {"held_by": "1 hydrogen bond between its S and the face's H and 1 hydrogen bond between its F and the face's H", "shortest_distances_Å": {"its S to the face's H": 2.38, "its F to the face's H": 2.13}, "bader_charge_of_the_bound_molecule_e": 0.02, "binding_energy_eV": {"r²SCAN+rVV10": -0.82, "rev-vdW-DF2": -0.69, "optB88-vdW": -0.95, "HSE06-D3(BJ)": -0.76, "ωB97M-V": -0.84, "spread": "0.26 eV (32%)"}, "vibrations": "calculated", "desorption": {"log10_prefactor_per_second_at_250_C": 17.4, "log10_rate_constant_per_second": {"r²SCAN+rVV10": [8.9, 10.6, 11.6], "rev-vdW-DF2": [10.5, 11.8, 12.7], "optB88-vdW": [7.3, 9.2, 10.5], "HSE06-D3(BJ)": [9.6, 11.1, 12.1], "ωB97M-V": [8.7, 10.4, 11.5], "spread": [3.2, 2.6, 2.2]}}}, "fastest_reaction_by_r²SCAN+rVV10_at_250_C": {"equation": "OH* + CF₃C₂H₄SH → C₃H₄F₃S* + H₂O", "doubts": ["Some of these results are doubtful; see the notes after them."], "sort": "condensation of its S–H with the face's O–H group", "lengths_at_its_top_Å": {"S–H, parting": 2.26, "Si–O, parting": 1.97, "H–O, forming": 0.97, "Si–S, forming": 2.3}, "reaction_energy_with_the_by_product_in_the_gas_eV": {"r²SCAN+rVV10": 0.35, "rev-vdW-DF2": 0.34, "optB88-vdW": 0.17, "HSE06-D3(BJ)": 0.29, "ωB97M-V": 0.3, "spread": "0.18 eV (51%)"}, "desorption_barrier_of_the_by_product_eV": {"r²SCAN+rVV10": 0.22, "rev-vdW-DF2": 0.07, "optB88-vdW": 0.15, "HSE06-D3(BJ)": 0.08, "ωB97M-V": 0.18, "spread": "0.15 eV (68%)"}, "vibrations": "calculated and estimated", "log10_prefactor_per_second_at_250_C": 12.0, "notes_on_the_results": {"doubts": ["Its top has no imaginary vibration among the atoms that were moved, so it's very flat, or needs more of the face to move."]}}, "other_reactions": [{"equation": "CF₃C₂H₄SH → C₃H₄F₃S* + H*, by S–H scission, opening one of the face's Si–O bonds", "notes_on_the_results": {"doubts": ["At 250 °C its product mostly falls back.", "A path with a saddle 0.16 eV lower was passed over, for its poorer product or its other stages."]}}]}}, "inhibitor_layers": {"W(110)": {"form": "a layer of C₃H₄SF₃ from CF₃C₂H₄SH, held by S–W bonds (CF₃C₂H₄SH → C₃H₄SF₃* + ½ H₂)", "doubts": ["Some of these results are doubtful; see the notes after them."], "molecules_in_the_cell": 9, "molecules_per_nm2": 6.1, "height_Å": 7.0, "bonds_to_the_face": {"S–W": {"for_each_molecule": 2.8, "mean_Å": 2.53}}, "share_of_the_face_hidden_from_above": 1.0, "widest_opening_from_above_Å": 0.0, "widest_opening_with_one_missing_Å": 2.8, "energy_of_adding_the_first_eV": {"r²SCAN+rVV10": -2.66, "rev-vdW-DF2": -2.43, "optB88-vdW": -2.4, "spread": "0.26 eV (10%)"}, "loss_by_heat": {"equation": "C₃H₄F₃S* → C₃H₄F₃* + S*", "doubts": ["Some of these results are doubtful; see the notes after them."], "reaction_energy_eV": {"r²SCAN+rVV10": -0.46, "rev-vdW-DF2": -0.43, "optB88-vdW": -0.35, "spread": "0.11 eV (24%)"}, "vibrations": "calculated and estimated", "log10_rate_of_crossing_its_top_per_molecule_per_second": {"r²SCAN+rVV10": [7.4, 8.4, 9.2], "rev-vdW-DF2": [7.4, 8.4, 9.2], "optB88-vdW": [6.8, 8.0, 8.8], "spread": [0.6, 0.4, 0.4]}, "notes_on_the_results": {"doubts": ["By r²SCAN+rVV10 at 250 °C its product mostly falls back, so its rate of crossing is an upper limit on its decomposing by this path.", "In C₃H₄F₃S* → C₃H₄F₃* + S* nothing was followed to the gas. Its products were reached by no joined path, and may still lie far above their lowest places. So the molecule may decompose nearly as fast as it crosses that top.", "Its reaction energy is that of a lower form of the product, to which no way was calculated.", "The layer is crowded, in that its weakest molecule gains 0.9 eV less than a lone one in r²SCAN+rVV10. Any one molecule's loss can relieve that, so a fast loss may only thin the layer.", "The products of C₃H₄F₃S* → C₃H₄F₃* + S* were found at another of the layer's molecules than its top, and are listed with the first one's numbers."]}}, "notes_on_the_results": {"doubts": ["The program warned of the cell with 7 molecules (density in vacuum).", "The program warned of the cell with 9 molecules (density in vacuum).", "The program warned of the cell with 10 molecules (density in vacuum).", "The program warned of the layer with a hole (density in vacuum)."]}}, "SiO₂": {"form": "a layer of C₃H₄SF₃ from CF₃C₂H₄SH, held by S–Si bonds, in place of some of the face's OH (CF₃C₂H₄SH + OH* → C₃H₄SF₃* + H₂O)", "molecules_in_the_cell": 5, "molecules_per_nm2": 3.4, "height_Å": 3.6, "bonds_to_the_face": {"S–Si": {"for_each_molecule": 1.0, "mean_Å": 2.11}}, "share_of_the_face_hidden_from_above": 0.9, "widest_opening_from_above_Å": 1.9, "widest_opening_with_one_missing_Å": 3.1, "face's_protons_left_in_the_cell": {"O–H": 1}, "energy_of_adding_the_first_eV": {"r²SCAN+rVV10": 0.26, "rev-vdW-DF2": 0.23, "optB88-vdW": 0.1, "HSE06-D3(BJ)": 0.14, "ωB97M-V": 0.24, "spread": "0.16 eV (62%)"}, "notes_on_the_results": {"doubts": ["By r²SCAN+rVV10 this form wouldn't be taken up in 100 s at 100 Pa and then stay for a second, between 100 and 300 °C, so the layer may not form.", "At 200 °C, with the inhibitor at 100 Pa and what it gives off at 0.1 Pa, this layer's free energy is about 2.0 eV a cell above that of the clean face, by r²SCAN+rVV10 and a lone molecule's thermal terms. So it would fill only with more of the inhibitor, or less of that gas."]}}}, "precursor_on_a_full_layer": {"W(110)": {"note": "These take the layer as given, though r²SCAN+rVV10 doesn't show it to stay at 150 or 250 or 350 °C.", "cell": "1.48 nm², with 183 atoms in the slab and its layer, 2×2 k-points and a cutoff of 570 eV", "whole_molecule": {"held_by": "no bond or hydrogen bond, going by distances", "shortest_distances_Å": {"its Cl to an inhibitor's F": 3.29}, "height_of_its_Hf_above_the_undisturbed_layer's_highest_heavy_atom_Å": 3.0, "bader_charge_of_the_bound_molecule_e": 0.03, "binding_energy_eV": {"r²SCAN+rVV10": -0.35, "rev-vdW-DF2": -0.26, "optB88-vdW": -0.44, "spread": "0.18 eV (51%)"}, "vibrations": "estimated", "desorption": {"log10_rate_constant_per_second": {"r²SCAN+rVV10": ["at once", "at once", "at once"], "rev-vdW-DF2": ["at once", "at once", "at once"], "optB88-vdW": [12.6, "at once", "at once"]}}}}, "SiO₂": "It wasn't calculated, since this layer isn't shown to stay at any of these temperatures, by any of the methods."}, "precursor_on_a_layer_with_one_molecule_missing": {"W(110)": {"note": "These take the layer as given, though r²SCAN+rVV10 doesn't show it to stay at 150 or 250 or 350 °C.", "cell": "1.48 nm², with 172 atoms in the slab and its layer, 2×2 k-points and a cutoff of 570 eV", "not_searched": ["The products of scission of its Hf–Cl bond didn't keep their bonds as DFT relaxed them."], "whole_molecule": {"held_by": "no bond or hydrogen bond, going by distances", "shortest_distances_Å": {"its Cl to an inhibitor's F": 3.18}, "height_of_its_Hf_above_the_undisturbed_layer's_highest_heavy_atom_Å": 2.1, "bader_charge_of_the_bound_molecule_e": 0.04, "binding_energy_eV": {"r²SCAN+rVV10": -0.39, "rev-vdW-DF2": -0.3, "optB88-vdW": -0.51, "spread": "0.21 eV (54%)"}, "vibrations": "estimated", "desorption": {"log10_rate_constant_per_second": {"r²SCAN+rVV10": ["at once", "at once", "at once"], "rev-vdW-DF2": ["at once", "at once", "at once"], "optB88-vdW": [11.7, 12.7, "at once"]}}}, "notes_on_the_results": {"doubts": ["The search met a form of the layer that lies 0.39 eV below the one that it was given, and its energies count from that."]}}, "SiO₂": "It wasn't calculated, since this layer isn't shown to stay at any of these temperatures, by any of the methods."}, "comparison": {"about": "These are calculated steps on ideal slabs, and no forecast of whether or where a film grows, even where the methods agree. A rule that we built on such steps called 22 of 50 published cases of selective deposition rightly (44%), where always saying “no selectivity” gets 25. What follows comes from the same states as the rates above. The precursor's uptake is how often an empty site gains it for at least a second. Where the bound molecule stays that long, every collision is assumed to count, less any that a calculated saddle before that state turns back. Otherwise it's the collisions times the chance of its likeliest reaction that leaves its central atom there. It has a range where a product can fall back or carry that atom off, or where the whole molecule, if it ignored its neighbours, would fill most sites but leaves within a second, as the further step that uses that state up takes a second or no time. Where r²SCAN+rVV10 has a by-product leave within that second, its calculated exit is the further step, and gives no range. By our own criterion the inhibitor stays where a lone molecule takes the layer's form within 100 s at 100 Pa, and then can't return to the gas within a second. A form that loses an H to a metal, or an acidic one to a bare metallic nitride's N or a metal's adsorbed O (whose hop to the metal is assumed), stays instead unless it's over 0.2 eV uphill in free energy, with that H adsorbed or gone as H₂ at 0.1 Pa, and always where we lack the H's energy. The layer is then taken to be complete, unless heat removes one of its molecules, or takes one over the top of a scission on a metal (other than a β hydrogen's), within a second, which may only thin it, and the precursor then has no rate. Nor has it where a form that wouldn't last crosses such a top, or loses one of two fragments other than H, sooner than it returns to the gas. Otherwise, where no form stays the surface is taken to be clean, though a few molecules may still break there, and where only another form does, whose layer wasn't calculated, the precursor has no rate. A layer is full by our own cut-off on what a further molecule gains, and a missing molecule's site is as it was before the inhibitor came. Further bonds, cross-links and reactions of a molecule's leftover ligands are left out, and only a few sorts of loss were searched. A form that has given off a by-product is assumed not to return, though on a hydroxylated oxide it might, by taking a neighbouring OH's proton.", "the_inhibitor's_fate": {"W(110)": {"r²SCAN+rVV10": ["thins or decomposes", "thins or decomposes", "thins or decomposes"], "rev-vdW-DF2": ["thins or decomposes", "thins or decomposes", "thins or decomposes"], "optB88-vdW": ["thins or decomposes", "thins or decomposes", "thins or decomposes"]}, "SiO₂": {"r²SCAN+rVV10": ["reacts too slowly to stay", "reacts too slowly to stay", "reacts too slowly to stay"], "rev-vdW-DF2": ["reacts too slowly to stay", "reacts too slowly to stay", "reacts too slowly to stay"], "optB88-vdW": ["reacts too slowly to stay", "reacts too slowly to stay", "reacts too slowly to stay"], "HSE06-D3(BJ)": ["reacts too slowly to stay", "reacts too slowly to stay", "reacts too slowly to stay"], "ωB97M-V": ["reacts too slowly to stay", "reacts too slowly to stay", "reacts too slowly to stay"]}}, "log10_of_the_precursor's_uptake_on_W(110)_over_that_on_SiO₂": {"without the inhibitor": {"r²SCAN+rVV10": [0.0, 0.0, 0.0], "rev-vdW-DF2": [0.1, 0.4, 1.0], "optB88-vdW": [0.0, 0.0, 0.1], "spread": [0.1, 0.4, 1.0]}}, "at_250_C": {"the inhibitor": "By r²SCAN+rVV10, on W(110) the inhibitor thins or decomposes, and on SiO₂ it reacts too slowly to stay. On W(110) heat breaks up a better-held molecule of the layer in very roughly 10^-8 s (C₃H₄F₃S* → C₃H₄F₃* + S*, -0.5 eV), though its fragments may rejoin. What that leaves can differ from the calculated gap.", "without the inhibitor": "By r²SCAN+rVV10, on W(110) the precursor binds by 3.1 eV and stays, and is assumed to be taken up at every collision, which is an upper limit, as any barrier on its way in is left out. On SiO₂ the precursor is taken up by reacting (O–H* + HfCl₄ → O–HfCl₃* + HCl), at about 10^4 s⁻¹. Its calculated uptake is within tenfold on the two by all 3 methods. It's over 1 s⁻¹ on both by all 3 methods."}}}